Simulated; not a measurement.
{"series": "Crystals of M(C5H7O3)3 (C5H7O3 is COC(=O)C=C(C)[O-])", "what_changes": "the metal M, or the crystal's form", "about": "These values are gathered from the members' own records, and the series may have further members that aren't given here. A pair of members is compared in the methods that have both. The methods disagree on it if two put it in opposite orders, each by more than any stated margin, and it's otherwise too close to tell if one is within that margin. Signs are counted likewise. A percentage is null where the mean size is within the margin. Agreement between methods doesn't show that they're right.", "quantities": [{"quantity": "the static energy of sublimation, in kJ/mol", "methods_and_checks": ["Plane-wave PAW DFT in VASP 6.6.1, at 520 eV, without spin–orbit coupling. rev-vdW-DF2 relaxed the crystal, with its cell and in its starting symmetry unless a mode at Γ proved clearly unstable, and the free molecule. r²SCAN-D4, r²SCAN+rVV10 and, in all but the dearest crystals, PBE0-D4 are single points on those structures. The compound is taken to stay this crystal and to evaporate whole: melting, other crystal forms, the loss of a ligand and decomposition weren't calculated, so a value doesn't show that it can be sublimed. In a check against measurements, rev-vdW-DF2 met our marks for enthalpies and temperatures, but missed our mark for changes between like compounds. They're mostly halides, carbonyls, cyclopentadienyls and β-diketonates, with no amide or alkoxide. Some vibrations, single points and gases' shapes were redone after its first scores. On 69 measured crystals the enthalpy's mean error was 13% in rev-vdW-DF2, 13% in r²SCAN-D4, 19% in r²SCAN+rVV10 and 11% in PBE0-D4, with biases of +8%, +3%, +17% and +3%. Part of that is the measurements', as two of one compound differ by 13% on average, in the 39 that have several. In rev-vdW-DF2 the change between 92 like pairs was off by 14 kJ/mol (81% of its mean size), with the right sign in 40 of the 53 changes of 10 kJ/mol or more. On 29, the kelvins at which a measured pressure is reached were off by 8%, 12%, 8% and 12%, in that order of methods, and the pressures by a mean 1.0, 1.6, 1.0 and 1.7 powers of ten. For the 16 metal-organics, hypothetical packings included, log10 of the calculated pressure over the measured one averaged +1.2, +1.9, +0.1 and +2.4, and 9 M(acac)3's entropies of sublimation were 12 to 20% too high, which r²SCAN+rVV10's high enthalpies offset. Hypothetical packings were off by 24% in 25 enthalpies and 15% in 6 temperatures, in rev-vdW-DF2. The worst temperature, ZrBr4's, was off by -44%."], "members": [{"member": "Al(C5H7O3)3 in P-1, COD 2224525", "note": "Free Al(C5H7O3)3 has 2 modes under 15 cm⁻¹ in size. Unless it's only a group's turning, such a mode swings too far in the harmonic model, and each may overstate the pressure two to four times.", "rev-vdW-DF2": 144.1, "r²SCAN-D4": 133.7, "r²SCAN+rVV10": 150.4, "PBE0-D4": 129.3}, {"member": "Sc(C5H7O3)3 in P-1, hypothetical, packed as its analogue in COD 2224525", "rev-vdW-DF2": 137.6, "r²SCAN-D4": 128.6, "r²SCAN+rVV10": 144.8, "PBE0-D4": 125.5}, {"member": "Cr(C5H7O3)3 in P-1, hypothetical, packed as its analogue in COD 2224525", "note": "Free Cr(C5H7O3)3 has 2 modes under 15 cm⁻¹ in size. Unless it's only a group's turning, such a mode swings too far in the harmonic model, and each may overstate the pressure two to four times.", "rev-vdW-DF2": 143.4, "r²SCAN-D4": 134.7, "r²SCAN+rVV10": 150.7, "PBE0-D4": 131.3}, {"member": "Fe(C5H7O3)3 in P-1, hypothetical, packed as its analogue in COD 2224525", "rev-vdW-DF2": 141.3, "r²SCAN-D4": 133.0, "r²SCAN+rVV10": 149.2, "PBE0-D4": 130.6}, {"member": "Ga(C5H7O3)3 in P-1, hypothetical, packed as its analogue in COD 2224525", "note": "Free Ga(C5H7O3)3 has 2 modes under 15 cm⁻¹ in size. Unless it's only a group's turning, such a mode swings too far in the harmonic model, and each may overstate the pressure two to four times.", "rev-vdW-DF2": 144.3, "r²SCAN-D4": 135.7, "r²SCAN+rVV10": 151.2, "PBE0-D4": 133.0}, {"member": "Ru(C5H7O3)3 in P-1, hypothetical, packed as its analogue in COD 2224525", "rev-vdW-DF2": 145.4, "r²SCAN-D4": 136.1, "r²SCAN+rVV10": 153.0, "PBE0-D4": 133.9}, {"member": "Rh(C5H7O3)3 in P-1, hypothetical, packed as its analogue in COD 2224525", "rev-vdW-DF2": 140.8, "r²SCAN-D4": 132.2, "r²SCAN+rVV10": 148.4, "PBE0-D4": 129.5}, {"member": "In(C5H7O3)3 in P-1, hypothetical, packed as its analogue in COD 2224525", "rev-vdW-DF2": 142.6, "r²SCAN-D4": 132.5, "r²SCAN+rVV10": 150.1, "PBE0-D4": 129.5}, {"member": "Ir(C5H7O3)3 in P-1, hypothetical, packed as its analogue in COD 2224525", "rev-vdW-DF2": 141.1, "r²SCAN-D4": 131.4, "r²SCAN+rVV10": 148.5, "PBE0-D4": 128.8}], "agreement": {"margin": 2.0, "all methods": {"on_each_member's_sign": {"agree": 9, "disagree": 0}, "on_each_pair's_order": {"agree": 15, "disagree": 0, "too_close_to_tell": 21}}, "r²SCAN-D4 against rev-vdW-DF2": {"on_each_member's_sign": {"agree": 9, "disagree": 0}, "on_each_pair's_order": {"agree": 18, "disagree": 0, "too_close_to_tell": 18}, "mean_difference": -9.19, "mean_absolute_difference_as_percent_of_the_mean_size": 6.5, "mean_absolute_difference_in_changes_between_members_as_percent_of_their_mean_size": 31.5}, "r²SCAN+rVV10 against rev-vdW-DF2": {"on_each_member's_sign": {"agree": 9, "disagree": 0}, "on_each_pair's_order": {"agree": 16, "disagree": 0, "too_close_to_tell": 20}, "mean_difference": 7.3, "mean_absolute_difference_as_percent_of_the_mean_size": 5.1, "mean_absolute_difference_in_changes_between_members_as_percent_of_their_mean_size": 19.1}, "PBE0-D4 against rev-vdW-DF2": {"on_each_member's_sign": {"agree": 9, "disagree": 0}, "on_each_pair's_order": {"agree": 16, "disagree": 0, "too_close_to_tell": 20}, "mean_difference": -12.1, "mean_absolute_difference_as_percent_of_the_mean_size": 8.5, "mean_absolute_difference_in_changes_between_members_as_percent_of_their_mean_size": 49.0}}}, {"quantity": "the temperature at which the crystal's vapour pressure is 133 Pa, in K", "methods_and_checks": ["Plane-wave PAW DFT in VASP 6.6.1, at 520 eV, without spin–orbit coupling. rev-vdW-DF2 relaxed the crystal, with its cell and in its starting symmetry unless a mode at Γ proved clearly unstable, and the free molecule. r²SCAN-D4, r²SCAN+rVV10 and, in all but the dearest crystals, PBE0-D4 are single points on those structures. The compound is taken to stay this crystal and to evaporate whole: melting, other crystal forms, the loss of a ligand and decomposition weren't calculated, so a value doesn't show that it can be sublimed. Every method shares rev-vdW-DF2's harmonic vibrations. The crystal has no thermal expansion or disorder, which overstates the entropy of sublimation and the pressure. The gas is ideal, with one conformer and any mirror image. Above its melting point the real pressure is the liquid's, which is lower. In a check against measurements, rev-vdW-DF2 met our marks for enthalpies and temperatures, but missed our mark for changes between like compounds. They're mostly halides, carbonyls, cyclopentadienyls and β-diketonates, with no amide or alkoxide. Some vibrations, single points and gases' shapes were redone after its first scores. On 69 measured crystals the enthalpy's mean error was 13% in rev-vdW-DF2, 13% in r²SCAN-D4, 19% in r²SCAN+rVV10 and 11% in PBE0-D4, with biases of +8%, +3%, +17% and +3%. Part of that is the measurements', as two of one compound differ by 13% on average, in the 39 that have several. In rev-vdW-DF2 the change between 92 like pairs was off by 14 kJ/mol (81% of its mean size), with the right sign in 40 of the 53 changes of 10 kJ/mol or more. On 29, the kelvins at which a measured pressure is reached were off by 8%, 12%, 8% and 12%, in that order of methods, and the pressures by a mean 1.0, 1.6, 1.0 and 1.7 powers of ten. For the 16 metal-organics, hypothetical packings included, log10 of the calculated pressure over the measured one averaged +1.2, +1.9, +0.1 and +2.4, and 9 M(acac)3's entropies of sublimation were 12 to 20% too high, which r²SCAN+rVV10's high enthalpies offset. Hypothetical packings were off by 24% in 25 enthalpies and 15% in 6 temperatures, in rev-vdW-DF2. The worst temperature, ZrBr4's, was off by -44%."], "members": [{"member": "Al(C5H7O3)3 in P-1, COD 2224525", "note": "Free Al(C5H7O3)3 has 2 modes under 15 cm⁻¹ in size. Unless it's only a group's turning, such a mode swings too far in the harmonic model, and each may overstate the pressure two to four times.", "rev-vdW-DF2": 401.0, "r²SCAN-D4": 370.0, "r²SCAN+rVV10": 419.0, "PBE0-D4": 357.0}, {"member": "Cr(C5H7O3)3 in P-1, hypothetical, packed as its analogue in COD 2224525", "note": "Free Cr(C5H7O3)3 has 2 modes under 15 cm⁻¹ in size. Unless it's only a group's turning, such a mode swings too far in the harmonic model, and each may overstate the pressure two to four times.", "rev-vdW-DF2": 408.0, "r²SCAN-D4": 381.0, "r²SCAN+rVV10": 429.0, "PBE0-D4": 371.0}, {"member": "Fe(C5H7O3)3 in P-1, hypothetical, packed as its analogue in COD 2224525", "rev-vdW-DF2": 414.0, "r²SCAN-D4": 388.0, "r²SCAN+rVV10": 438.0, "PBE0-D4": 381.0}, {"member": "Ga(C5H7O3)3 in P-1, hypothetical, packed as its analogue in COD 2224525", "note": "Free Ga(C5H7O3)3 has 2 modes under 15 cm⁻¹ in size. Unless it's only a group's turning, such a mode swings too far in the harmonic model, and each may overstate the pressure two to four times.", "rev-vdW-DF2": 401.0, "r²SCAN-D4": 376.0, "r²SCAN+rVV10": 421.0, "PBE0-D4": 368.0}], "agreement": {"margin": 5.0, "all methods": {"on_each_member's_sign": {"agree": 4, "disagree": 0}, "on_each_pair's_order": {"agree": 4, "disagree": 0, "too_close_to_tell": 2}}, "r²SCAN-D4 against rev-vdW-DF2": {"on_each_member's_sign": {"agree": 4, "disagree": 0}, "on_each_pair's_order": {"agree": 4, "disagree": 0, "too_close_to_tell": 2}, "mean_difference": -27.2, "mean_absolute_difference_as_percent_of_the_mean_size": 6.7, "mean_absolute_difference_in_changes_between_members_as_percent_of_their_mean_size": 41.3}, "r²SCAN+rVV10 against rev-vdW-DF2": {"on_each_member's_sign": {"agree": 4, "disagree": 0}, "on_each_pair's_order": {"agree": 5, "disagree": 0, "too_close_to_tell": 1}, "mean_difference": 20.8, "mean_absolute_difference_as_percent_of_the_mean_size": 5.1, "mean_absolute_difference_in_changes_between_members_as_percent_of_their_mean_size": 41.3}, "PBE0-D4 against rev-vdW-DF2": {"on_each_member's_sign": {"agree": 4, "disagree": 0}, "on_each_pair's_order": {"agree": 4, "disagree": 0, "too_close_to_tell": 2}, "mean_difference": -36.8, "mean_absolute_difference_as_percent_of_the_mean_size": 9.1, "mean_absolute_difference_in_changes_between_members_as_percent_of_their_mean_size": 80.4}}}]}